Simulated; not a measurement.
{"formula": "Cs3Y3HfS8", "space_group": "R-3m", "property": "relaxed structure and formation energy", "method": {"name": "r²SCAN+rVV10", "program": "dft"}, "notes": ["A learned potential took the relaxation's first steps, and DFT finished it. No distortion of lower symmetry was looked for, except any that an order of spins or orbitals brings, so the crystal may be unstable against one.", "The values with spin–orbit coupling rest on a further run, with no atom moved. All the others leave it out.", "The hull is built from a list of measured and predicted phases of these elements, in the same method. Most of those were relaxed by a learned potential and then loosely by DFT, which in a few left the potential's cell as it was.", "In our tests the cohesive energies of 22 transition metals missed by 0.4 eV per atom on average, and a compound carries its elements' errors in proportion.", "A label such as S1 counts that element's sites, in the structure's order.", "Our list of phases has no other structure of this formula, so none was compared.", "The gap in r²SCAN+rVV10 is typically 20 to 30% too narrow, by our tests."], "values": {"formation_energy_eV_per_atom": -2.117, "energy_above_hull_meV_per_atom": 5, "cohesive_energy_eV_per_atom": 5.23, "band_gap_eV": 2.21, "gap_is_direct": true, "least_direct_gap_eV": 2.21, "density_g_per_cm3": 4.14, "volume_Å3_per_atom": 29.42, "magnetic_order": "none", "formation_energy_with_spin_orbit_eV_per_atom": -2.116, "band_gap_with_spin_orbit_eV": 2.17, "least_direct_gap_with_spin_orbit_eV": 2.17, "dimensions_of_bonding": 3, "is_polar": false, "nearest_neighbours_Å": {"Hf–S": 2.59, "Y–S": 2.72, "Cs–S": 3.45}, "neighbours": {"Cs": "6 S at 3.45 Å", "Y": "6 S (2 at 2.72 and 4 at 2.75 Å) [YS₆ octahedron, angles 81 to 99°]", "Hf": "6 S at 2.59 Å [HfS₆ octahedron]", "S1": "3 Y at 2.72 Å and 3 Cs at 3.45 Å", "S2": "1 Hf at 2.59 Å, 2 Y at 2.75 Å and 2 Cs at 3.45 Å"}, "shortest_distances_of_other_pairs_Å": {"Cs–Cs": 3.95, "Y–Y": 3.95, "Y–Hf": 3.95}, "lowest_mixture_of_other_formulas": [{"formula": "Cs2Y2HfS6", "space_group": "C2/m", "share_of_atoms": 0.733, "formation_energy_eV_per_atom": -2.101, "structure_is_from": "Alexandria"}, {"formula": "CsYS2", "space_group": "P6_3/mmc", "share_of_atoms": 0.267, "formation_energy_eV_per_atom": -2.181, "structure_is_by_analogy": true}], "energy_above_that_mixture_meV_per_atom": 5}, "structure": {"cell": {"a": 7.907, "c": 24.449}, "sites": [["Cs", "9d", 0.5, 0, 0.5], ["Y", "9e", 0.5, 0, 0], ["Hf", "3a", 0, 0, 0], ["S", "6c", 0, 0, 0.2727], ["S", "18h", 0.1571, 0.8429, 0.0586]], "relaxed_in": "r²SCAN+rVV10", "before_relaxation": {"source": "a calculated one from the Alexandria database", "space_group": "R-3m", "cell": {"a": 7.981, "c": 24.668}, "sites": [["Cs", "9d", 0.5, 0, 0.5], ["Y", "9e", 0.5, 0, 0], ["Hf", "3a", 0, 0, 0], ["S", "6c", 0, 0, 0.273], ["S", "18h", 0.1568, 0.8432, 0.0581]]}}, "notes_on_the_results": {"notes": ["Through its 6 S, Y shares edges with 4 Y and 2 Hf. Through its 6 S, Hf shares edges with 6 Y. That count leaves out Cs.", "The formation energy is relative to bcc Cs, hcp Y (ferromagnetic in r²SCAN+rVV10, unlike the real metal; the moments lower that metal by about 40 meV per Y atom), hcp Hf and orthorhombic S₈.", "The relaxed crystal is itself among the listed phases, one from Alexandria.", "No moments survive from a start with parallel spins.", "The band gap is direct, at Γ."], "on_the_method": {"known_error": "On compounds with a large volume per atom in our tests, it missed measured formation enthalpies by 0.06 eV per atom and volumes by 1.7% on average. Its competing phases and elements may have used any of our builds. Put on one zero, their energies agreed within 0.13 meV per atom in nine of ten, but about one magnetic run in fifty ended in another state."}}, "run_times": {"relaxation_and_ground_state": ["The learned potential PET-MAD, first guess at the structure, which DFT may not use (15 atoms): 18 s on 4 vCPUs (Intel Xeon).", "r²SCAN+rVV10 single point, 3 runs (15 atoms): from 10 s (16 k-points) to 27 s (25 k-points, spin-polarised) on 4 vCPUs (Intel Xeon), summing to 58 s.", "r²SCAN+rVV10 relaxation (15 atoms, 25 k-points, 5 steps): 8 s on 16 vCPUs (Intel Xeon).", "r²SCAN+rVV10 single point with band energies (15 atoms, 25 k-points, bands at 38 k-points): 8 s on 16 vCPUs (AMD EPYC).", "r²SCAN+rVV10 single point with band energies (15 atoms, 25 k-points, bands at 3 k-points): 14 s on 4 vCPUs (Intel Xeon).", "r²SCAN+rVV10+SOC single point with band energies (15 atoms, 16 k-points, bands at 8 k-points): 7 s on 16 vCPUs (AMD EPYC).", "Together these used 12 vCPU-minutes."]}}